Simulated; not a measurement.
{"formula": "Hg3(AsO4)Cl", "space_group": "P2_13", "property": "band gap", "method": {"name": "HSE06, without phonons or spin–orbit coupling, but for the values that name the coupling", "program": "dft", "known_error": "In our tests on 150 semiconductors to which it gave 1 to 4 eV, HSE06 missed the measured gap by 0.3 eV on average, and was up to about 1 eV too narrow in ionic ones."}, "notes": ["HSE06's band edges were sought on its k-mesh, at points where the ground state's bands lie at or near their edges, and where its own levels pointed to a narrower gap. So a place that symmetry doesn't fix is usually taken from those bands, and is only rough.", "The change that spin–orbit coupling makes to the gap is from HSE06 made self-consistent with it.", "Coordinates of k are in the reciprocal axes of the conventional cell."], "values": {"band_gap_eV": 3.34, "gap_type": "indirect", "valence_top_at": "near k = (0.27, 0, 0)", "conduction_bottom_at": "near k = (0.33, 0.33, 0.33)", "least_direct_gap_eV": 3.46, "least_direct_gap_at": "near k = (0.3, 0.3, 0.3)", "band_gap_with_spin_orbit_eV": 3.32, "least_direct_gap_with_spin_orbit_eV": 3.43}, "structure": {"cell": {"a": 8.464}, "sites": [["Hg", "12b", 0.0539, 0.3995, 0.3542], ["As", "4a", 0.4807, 0.4807, 0.4807], ["O", "4a", 0.3665, 0.3665, 0.3665], ["O", "12b", 0.1006, 0.1264, 0.3965], ["Cl", "4a", 0.7336, 0.7336, 0.7336]], "relaxed_in": "r²SCAN", "starting_structure": "a measured one from the Crystallography Open Database"}, "ground_state": {"method": "r²SCAN", "program": "dft", "energy_above_hull_meV_per_atom": 0, "band_gap_eV": 2.61, "band_gap_with_spin_orbit_eV": 2.58, "magnetic_order": "none"}, "run_times": {"this_property": ["HSE06 single point with band energies (36 atoms, 3×3×3 k-mesh, bands at 5 k-points): 75 s on 32 vCPUs (AMD EPYC).", "HSE06 single point with band energies (36 atoms, 2×2×2 k-mesh, bands at 3 k-points): 46 s on 16 vCPUs (AMD EPYC).", "HSE06+SOC single point with band energies (36 atoms, 2×2×2 k-mesh, bands at 3 k-points): 4.8 min on 32 vCPUs (AMD EPYC).", "Together these used 3.4 vCPU-hours."]}}